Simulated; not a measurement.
{"formula": "CuAl3", "space_group": "Pnma", "property": "electric field gradients and quadrupole couplings", "method": {"name": "r²SCAN", "program": "dft", "known_error": "In our tests on 74 crystals, 83 quadrupole couplings of various elements lay typically 10% from the measured ones, and within 25% four times in five, though small ones can be far off."}, "notes": ["The gradients are for atoms at rest. Vzz is the tensor's principal value of largest size. A coupling is the size of eQVzz/h, for the isotope's tabulated quadrupole moment Q (Stone, IAEA, INDC(NDS)-0833, 2021). A site's number counts its element's sites in the structure's order."], "caution": "Some of these results are doubtful; see the notes after them.", "values": {"sites": {"Cu": {"Vzz_1e21_V_per_m2": 0.58, "asymmetry": 0.78, "Vzz_axis": "along c", "isotope": "63Cu", "quadrupole_coupling_size_MHz": 3.09, "highest_NQR_line_MHz": 1.7}, "Al1": {"Vzz_1e21_V_per_m2": -1.02, "asymmetry": 0.05, "isotope": "27Al", "quadrupole_coupling_size_MHz": 3.6, "highest_NQR_line_MHz": 1.08}, "Al2": {"Vzz_1e21_V_per_m2": -1.22, "asymmetry": 0.71, "isotope": "27Al", "quadrupole_coupling_size_MHz": 4.34, "highest_NQR_line_MHz": 1.2}}}, "structure": {"cell": {"a": 6.391, "b": 7.555, "c": 5.021}, "sites": [["Cu", "4c", 0.1256, 0.25, 0.0548], ["Al", "4c", 0.0051, 0.25, 0.579], ["Al", "8d", 0.1758, 0.5456, 0.8475]], "relaxed_in": "r²SCAN", "starting_structure": "a calculated one from the Alexandria database"}, "ground_state": {"method": "r²SCAN", "program": "dft", "energy_above_hull_meV_per_atom": 75, "magnetic_order": "none"}, "notes_on_the_results": {"notes": ["At Cu, a coarser mesh of k-points changes the gradient by 20%.", "By Löwdin's projections, Cu's d orbitals hold 9.67 electrons, and dxy + dx²−y² − (dxz + dyz)/2 − dz² is −0.02, with z along the axis of Vzz. These counts move charge from anions to cations, so they compare only between sites with like neighbours, and to about 0.03 electron. A positive imbalance makes Vzz more positive, but uneven p orbitals, which aren't counted, often outweigh it.", "At Al1 and Al2, a coarser mesh of k-points may change the gradient by up to a quarter, or by 0.04 × 10²¹ V/m² where it is small.", "The remaining notes are on the crystal's structure and ground state.", "Another structure of this formula, one from the Materials Project in space group P4/mmm, lies 11 meV per atom below the crystal."]}, "run_times": {"this_property": ["r²SCAN single point with electric field gradients, 2 runs (16 atoms): 7 s (360 k-points) and 12 s (756 k-points) on 16 vCPUs (AMD EPYC).", "r²SCAN single point (16 atoms, 360 k-points): 12 s on 16 vCPUs (AMD EPYC).", "Together these used 8.3 vCPU-minutes."]}}